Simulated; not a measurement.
{"material": "amorphous Si₆₂B₂₂C₁₀N₆ at 2.080 g/cm³", "family": "covalent amorphous films", "design": {"base": "Si", "second": "C", "second_percent": 10, "third": "B", "third_percent": 22, "fourth": "N", "fourth_percent": 6, "packing": 85}, "nominal_atomic_percent": {"B": 22.0, "C": 10.0, "N": 6.0, "Si": 62.0}, "method": "One cell of this glass, which learned potentials quenched from the melt and DFT then relaxed. One cell's values scatter about the glass's. Springs hindered gas molecules from forming while it was hot, and where there is Si they also hinder any O from bonding to C or H. The density is an input. So fast a quench leaves far more dangling bonds than a real film has, and the composition may really crystallise or unmix. VASP then calculated the cells in r²SCAN+rVV10 at one k-point, without spin. A cell counts as relaxed if no force is over 0.15 eV/Å. A learned potential proposes how the ions follow a strain or a field, and directions in which it slides are pinned. That can leave one cell's modulus a fifth too high. The moduli are Voigt's averages, an upper bound. Neighbours are counted within 0.4 Å of the sum of their covalent radii but not across four-membered rings, and their means are over the atoms other than hydrogen. The mean bond length averages each kind of bond's median, and leaves out bonds to hydrogen. The formation energy is from the elements' crystals and molecules, whose runs had their own cutoff and k-meshes, with no correction. The electrons' responses are plain r²SCAN's. The spectrum is of independent electrons on a finer mesh, with the empty bands raised by HSE06's shift. The index is at 633 nm, from ε∞ in a finite field, with that spectrum's dispersion. A defect's absorption can pull a cell's index below √ε∞.", "check_against_measurements": {"summary": "Against measurements on deposited films, at their measured densities, this method's mean error, and its root-mean-square error in a change, were: Young's modulus 15% high and 31% (9 cases, and 4 with no value); index 31% high and 76% (10 cases, and 7 with no value); dielectric constant κ 4% low and 23% (13 cases, and 1 with no value). Over amorphous materials of all sorts, they were 1% high and 2% for 50 bond lengths, and 1% high and 13% for 53 coordination numbers. The index did no better than predicting no change. No formation energy or thermal conductivity was compared.", "properties": {"Young's modulus": {"bar": "missed, with an error in a change of 31%, against a bar of 22% and 143% for predicting no change", "least_change_taken_as_resolved": "37%"}, "dielectric constant κ": {"bar": "missed, with an error in a change of 23%, against a bar of 15% and 40% for predicting no change", "least_change_taken_as_resolved": "27%"}, "mean bond length": {"bar": "missed, with an error in a change of 2.7% among films, against a bar of 2% and 22% for predicting no change", "least_change_taken_as_resolved": "4%"}, "mean coordination number": {"bar": "missed, with an error in a change of 13% (15% among films), against a bar of 10% and 69% for predicting no change", "least_change_taken_as_resolved": "17%"}}, "failed": {"refractive index": "an error in a change of 76%, against a bar of 3.5% and 18% for predicting no change"}}, "atoms_in_the_cell": {"B": 22, "C": 10, "N": 6, "Si": 62}, "density_g_per_cm3": 2.08, "youngs_modulus_gpa": 102.563, "mean_coordination": 3.92, "mean_bond_length_angstrom": 2.109, "formation_energy_ev_per_atom": 0.292, "pressure_gpa": -5.899, "bulk_modulus_gpa": 62.053, "shear_modulus_gpa": 41.878, "failures": [], "structure_from_the_learned_potential": {"cubic_cell_side_angstrom": 12.035, "positions_angstrom": {"B": [[8.861, 4.407, 8.619], [5.763, 11.272, 10.862], [7.228, 7.848, 11.644], [9.604, 5.981, 8.342], [7.981, 5.9, 9.159], [6.456, 6.484, 0.416], [11.692, 5.243, 1.817], [10.0, 6.526, 0.726], [7.231, 7.797, 4.603], [6.995, 6.342, 6.329], [0.394, 5.583, 9.045], [10.14, 5.131, 2.651], [6.016, 9.201, 2.835], [4.69, 6.507, 0.469], [5.508, 8.086, 0.609], [10.935, 6.448, 9.38], [9.779, 1.049, 10.343], [0.584, 4.075, 8.217], [9.63, 6.635, 6.791], [7.972, 6.702, 7.663], [6.756, 11.883, 0.138], [7.069, 6.343, 10.573]], "C": [[0.879, 11.617, 3.653], [0.507, 2.813, 3.754], [9.917, 10.458, 3.221], [11.004, 11.814, 5.909], [10.103, 1.347, 3.378], [7.969, 0.123, 5.035], [10.019, 2.492, 6.26], [8.185, 8.896, 5.241], [5.34, 0.599, 3.436], [9.58, 4.336, 3.863]], "N": [[9.205, 5.828, 1.76], [6.955, 10.292, 2.966], [5.045, 9.06, 1.698], [6.042, 8.098, 3.799], [11.245, 5.827, 0.445], [7.548, 6.402, 4.929]], "Si": [[8.229, 8.617, 7.152], [5.078, 5.948, 5.999], [6.092, 0.489, 5.099], [5.925, 9.165, 10.798], [2.889, 0.915, 0.691], [5.676, 3.944, 4.848], [10.643, 2.82, 4.426], [9.766, 10.398, 1.249], [1.233, 11.651, 9.419], [1.401, 6.028, 2.83], [8.862, 0.058, 8.707], [7.585, 4.105, 10.168], [6.598, 11.902, 2.237], [10.644, 8.36, 10.046], [5.963, 2.616, 9.062], [3.56, 5.227, 7.609], [1.685, 11.29, 1.927], [10.289, 1.674, 1.557], [8.786, 0.43, 0.037], [6.337, 0.24, 9.134], [7.727, 3.649, 3.441], [0.998, 9.879, 4.528], [11.254, 2.639, 7.765], [4.548, 7.139, 4.011], [9.371, 0.656, 6.381], [11.03, 11.844, 3.967], [2.582, 9.335, 11.557], [3.73, 5.798, 2.132], [3.259, 9.34, 1.773], [9.213, 8.297, 11.999], [6.278, 2.605, 6.669], [11.346, 10.022, 6.338], [1.59, 3.909, 10.033], [0.491, 9.695, 10.591], [7.559, 5.372, 1.694], [9.832, 9.862, 8.367], [2.39, 8.119, 3.605], [11.903, 10.972, 0.452], [3.827, 1.458, 2.816], [5.207, 5.593, 10.796], [3.859, 3.747, 3.359], [3.981, 7.655, 10.808], [2.317, 6.346, 9.292], [8.554, 3.578, 6.808], [1.178, 2.402, 11.926], [11.774, 0.759, 10.918], [1.702, 4.205, 4.364], [11.202, 5.082, 10.881], [1.726, 1.246, 4.103], [8.922, 5.39, 5.304], [4.863, 0.605, 7.063], [8.223, 1.214, 3.427], [11.022, 8.971, 3.642], [1.953, 3.796, 6.728], [8.237, 10.431, 4.169], [3.61, 11.437, 10.979], [9.947, 8.158, 5.492], [2.446, 1.434, 6.41], [0.095, 3.245, 1.859], [0.341, 0.549, 7.256], [9.906, 3.111, 9.97], [4.021, 3.985, 9.551]]}}, "structure_relaxed_by_dft": {"cubic_cell_side_angstrom": 12.035, "positions_angstrom": {"B": [[8.819, 4.388, 8.652], [5.766, 11.173, 10.799], [7.16, 7.9, 11.761], [9.452, 5.972, 8.332], [8.07, 6.024, 9.28], [6.452, 6.492, 0.453], [11.677, 5.282, 1.75], [9.973, 6.664, 0.765], [7.208, 7.788, 4.576], [6.91, 6.292, 6.31], [0.695, 5.184, 9.515], [10.18, 5.175, 2.632], [6.007, 9.202, 2.83], [4.662, 6.45, 0.446], [5.495, 8.043, 0.644], [10.124, 6.726, 9.682], [9.841, 1.226, 10.311], [0.63, 3.898, 8.412], [9.573, 6.784, 6.878], [7.893, 6.68, 7.629], [6.797, 11.845, 0.097], [7.04, 6.521, 10.597]], "C": [[0.894, 11.61, 3.653], [0.552, 2.809, 3.699], [9.931, 10.463, 3.239], [11.004, 11.831, 5.866], [10.131, 1.366, 3.33], [7.997, 0.15, 4.991], [10.094, 2.526, 6.239], [8.171, 8.889, 5.203], [5.372, 0.595, 3.391], [9.621, 4.386, 3.871]], "N": [[9.21, 5.928, 1.808], [6.961, 10.286, 2.942], [5.019, 9.039, 1.695], [6.009, 8.103, 3.801], [11.218, 5.986, 0.438], [7.519, 6.392, 4.912]], "Si": [[8.193, 8.592, 7.124], [5.019, 5.899, 5.936], [6.113, 0.482, 5.064], [5.81, 9.062, 10.777], [2.907, 0.781, 0.705], [5.72, 3.912, 4.833], [10.697, 2.849, 4.375], [9.732, 10.469, 1.279], [1.218, 11.6, 9.389], [1.385, 5.992, 2.819], [8.86, 0.237, 8.651], [7.542, 4.032, 10.158], [6.62, 11.886, 2.188], [10.37, 8.656, 10.092], [6.02, 2.541, 8.987], [3.529, 5.184, 7.562], [1.661, 11.21, 1.935], [10.419, 1.622, 1.51], [8.793, 0.506, 12.021], [6.372, 0.184, 9.113], [7.751, 3.669, 3.439], [1.052, 9.896, 4.595], [11.473, 2.556, 7.578], [4.517, 7.109, 3.965], [9.381, 0.703, 6.33], [11.048, 11.87, 3.947], [2.508, 9.232, 11.574], [3.707, 5.751, 2.117], [3.208, 9.277, 1.784], [9.117, 8.433, 0.068], [6.382, 2.568, 6.621], [11.357, 10.054, 6.34], [1.943, 3.566, 10.015], [0.404, 9.708, 10.641], [7.59, 5.399, 1.732], [9.697, 10.025, 8.3], [2.358, 8.086, 3.634], [11.846, 11.077, 0.486], [3.856, 1.449, 2.779], [5.306, 5.508, 10.828], [3.877, 3.728, 3.373], [3.887, 7.544, 10.824], [2.383, 6.189, 9.347], [8.614, 3.604, 6.823], [1.317, 2.335, 11.933], [11.84, 0.83, 10.861], [1.708, 4.193, 4.383], [11.175, 5.41, 10.785], [1.761, 1.248, 4.045], [8.93, 5.426, 5.324], [4.908, 0.499, 7.031], [8.26, 1.219, 3.365], [11.043, 8.979, 3.689], [1.941, 3.688, 6.732], [8.243, 10.445, 4.16], [3.582, 11.317, 10.948], [9.907, 8.142, 5.476], [2.529, 1.391, 6.344], [0.161, 3.25, 1.787], [0.442, 0.457, 7.159], [9.81, 3.351, 10.252], [4.183, 3.925, 9.443]]}}, "run_times": ["melt and quenches on learned NEPs in LAMMPS, and an anneal on PET-MAD-S 1.6, 6 runs (100 atoms): 4,458 to 4,557 s each on 4 vCPUs (AMD EPYC).", "r²SCAN+rVV10 relaxation in VASP, 6 runs (100 atoms): 500 to 1,264 s each on 16 vCPUs (AMD EPYC, Intel Xeon).", "r²SCAN response to a field in VASP, with no result, 2 runs: 129 to 2,386 s each on 16 vCPUs (AMD EPYC, Intel Xeon).", "r²SCAN+rVV10 elastic constants in VASP, 6 runs (100 atoms): 752 to 1,922 s each on 16 vCPUs (AMD EPYC, Intel Xeon).", "HSE06 levels in VASP, 4 runs (100 atoms): 88 to 134 s each on 16 vCPUs (AMD EPYC, Intel Xeon).", "r²SCAN optical spectrum in VASP, 4 runs (100 atoms): 376 to 672 s each on 16 vCPUs (AMD EPYC, Intel Xeon).", "r²SCAN response to a field in VASP, 2 runs (100 atoms): 1,163 to 2,848 s each on 16 vCPUs (AMD EPYC, Intel Xeon).", "r²SCAN+rVV10 force constants in VASP, 2 runs (100 atoms): 496 to 569 s each on 16 vCPUs (Intel Xeon)."]}